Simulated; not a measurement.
{"formula": "CsNa2AgCl4", "space_group": "Cmcm", "property": "spin–orbit splittings at the band edges", "method": {"name": "r²SCAN with spin–orbit coupling", "program": "dft", "known_error": "In our tests on 11 semiconductors with no atom heavier than tellurium, r²SCAN's split-off energies were typically 5% under the measured ones (in Carrier and Wei, arXiv:cond-mat/0403409), while its gaps are usually too narrow, and its spin splittings have had only one test against measurement (Sakano et al., arXiv:1205.3005)."}, "notes": ["The bands, and so the gap, were made self-consistent with spin–orbit coupling, with no atom moved.", "The crystal has an inversion, which with time reversal keeps every level twofold, so no band's spins are split.", "Coordinates of k are in the reciprocal axes of the conventional cell.", "The remaining notes are on the crystal's structure and ground state.", "r²SCAN+rVV10 puts Cu's and Ag's filled d levels too high, so such a compound's gap is typically 1 to 2 eV too narrow, and can close."], "values": {"r²SCAN_gap_without_the_coupling_eV": 3.86, "r²SCAN_gap_with_the_coupling_eV": 3.81, "valence_top_at": "zone-boundary point k = (0, 1, 0)", "conduction_bottom_at": "Γ", "valence_spin_splitting_meV": 0, "valence_spin_splitting_coefficient_α_eV_Å": 0, "conduction_spin_splitting_meV": 0, "conduction_spin_splitting_coefficient_α_eV_Å": 0}, "structure": {"cell": {"a": 4.235, "b": 14.31, "c": 14.172}, "sites": [["Cs", "4c", 0, 0.1236, 0.25], ["Na", "8f", 0, 0.3756, 0.0486], ["Ag", "4c", 0, 0.8452, 0.25], ["Cl", "4a", 0, 0, 0], ["Cl", "4c", 0, 0.4428, 0.25], ["Cl", "8f", 0, 0.2533, 0.6024]], "relaxed_in": "r²SCAN+rVV10", "starting_structure": "a calculated one from the Alexandria database"}, "ground_state": {"method": "r²SCAN+rVV10", "program": "dft", "energy_above_hull_meV_per_atom": 51, "magnetic_order": "none"}, "notes_on_the_results": {"notes": ["Without the coupling, neither edge is a threefold level that lies clear of the other bands, so no split-off energy is given."]}, "run_times": {"this_property": ["r²SCAN single point, 2 runs (16 atoms): 14 s (24 k-points) and 33 s (96 k-points) on 4 vCPUs (Intel Xeon).", "r²SCAN single point with band energies (16 atoms, 24 k-points, bands at 60 k-points): 22 s on 16 vCPUs (Intel Xeon).", "r²SCAN single point with band energies (16 atoms, 24 k-points, bands at 11 k-points): 22 s on 4 vCPUs (Intel Xeon).", "r²SCAN+SOC single point with band energies (16 atoms, 24 k-points, with a search for the band edges over many further k-points): 18 s on 16 vCPUs (Intel Xeon).", "Together these used 15 vCPU-minutes."]}}